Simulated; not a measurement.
{"formula": "Sr2LaMg2In2", "space_group": "R-3m", "property": "electric field gradients and quadrupole couplings", "method": {"name": "r²SCAN", "program": "dft", "known_error": "These runs use the DFT code's usual PAW data, as the ground state did."}, "notes": ["The gradients are for atoms at rest. Vzz is the tensor's principal value of largest size. A coupling is the size of eQVzz/h, for the isotope's tabulated quadrupole moment Q (Stone, IAEA, INDC(NDS)-0833, 2021).", "Spin–orbit coupling is left out, which can move the gradients at and beside In. In our tests it moved some heavy elements' by next to nothing, and Bi's in Bi₂Se₃ by over half.", "The remaining notes are on the crystal's structure and ground state.", "r²SCAN can give a metal moments that are too large, or that the real one lacks, and can choose the wrong order."], "caution": "Some of these results are doubtful; see the notes after them.", "values": {"sites": {"Sr": {"Vzz_1e21_V_per_m2": 0.28, "asymmetry": 0.0, "isotope": "87Sr", "quadrupole_coupling_size_MHz": 2.03, "highest_NQR_line_MHz": 0.338}, "La": {"Vzz_1e21_V_per_m2": 0.6, "asymmetry": 0.0, "isotope": "139La", "quadrupole_coupling_size_MHz": 2.96, "highest_NQR_line_MHz": 0.635}, "Mg": {"Vzz_1e21_V_per_m2": 2.22, "asymmetry": 0.0, "isotope": "25Mg", "quadrupole_coupling_size_MHz": 10.7, "highest_NQR_line_MHz": 3.21}, "In": {"Vzz_1e21_V_per_m2": 9.34, "asymmetry": 0.0, "Vzz_axis": "along c", "isotope": "115In", "quadrupole_coupling_size_MHz": 174, "highest_NQR_line_MHz": 29.1}}}, "structure": {"cell": {"a": 5.049, "c": 33.555}, "sites": [["Sr", "6c", 0, 0, 0.1178], ["La", "3a", 0, 0, 0], ["Mg", "6c", 0, 0, 0.3831], ["In", "6c", 0, 0, 0.2776]], "relaxed_in": "r²SCAN", "starting_structure": "a calculated one from the Alexandria database"}, "ground_state": {"method": "r²SCAN", "program": "dft", "energy_above_hull_meV_per_atom": 49, "magnetic_order": "ferromagnetic", "kind_of_order_is_decided_in_this_method": false}, "notes_on_the_results": {"notes": ["By Löwdin's projections in the DFT code, In's p orbital along the axis of Vzz holds 1.01 electrons, and the two across it 1.07 each on average. These counts move charge from anions to cations, so they compare only between sites with like neighbours, and to about 0.03 electron. In our tests an imbalance of under 0.2 electron followed the gradient poorly.", "At Sr, La and Mg, a coarser mesh of k-points may change the gradient by up to a quarter, or by 0.04 × 10²¹ V/m² where it is small.", "The remaining notes are on the crystal's structure and ground state.", "The magnetic order is undecided, since no order with opposed spins was tried."]}, "run_times": {"this_property": ["r²SCAN single point with electric field gradients (7 atoms, 2,000 k-points, spin-polarised): 4.1 min on 16 vCPUs (Intel Xeon).", "r²SCAN single point with electric field gradients on a coarser k-mesh as a check (7 atoms, 800 k-points, spin-polarised): 2.6 min on 4 vCPUs (Intel Xeon).", "r²SCAN single point, 2 runs (7 atoms, 432 k-points, spin-polarised): 27 to 41 s each on 16 vCPUs (AMD EPYC).", "Together these used 95 vCPU-minutes."]}}